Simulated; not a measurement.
{"formula": "TaPt5Zn4", "space_group": "P4/mmm", "property": "plasma frequency and Fermi velocity", "method": {"name": "r²SCAN", "program": "The DFT code and BoltzTraP2 26.3.1", "known_error": "In our tests on 28 metals, its plasma frequencies missed the measured ones by 13% in the median and were mostly too high, most of all in the magnets Fe and FeSn, at 1.7 and 2.6 times the measured."}, "notes": ["BoltzTraP2 interpolated the bands from 900 irreducible k-points. The sums over the Fermi surface are at 300 K, without spin–orbit coupling. The plasma frequency is Drude's, unscreened. All electrons are taken to have one mean free path λ, which isn't calculated. Correlations that make electrons heavier are left out."], "structure": {"cell": {"a": 2.849, "c": 17.945}, "sites": [["Ta", "1a", 0, 0, 0], ["Pt", "1d", 0.5, 0.5, 0.5], ["Pt", "2h", 0.5, 0.5, 0.1087], ["Pt", "2h", 0.5, 0.5, 0.3055], ["Zn", "2g", 0, 0, 0.2095], ["Zn", "2g", 0, 0, 0.4028]], "relaxed_in": "r²SCAN", "starting_structure": "a calculated one from the Alexandria database"}, "values": {"plasma_frequency_eV": 5.9, "rms_fermi_velocity_1e5_m_per_s": 8.34, "resistivity_times_mean_free_path_1e-16_ohm_m2": 12.4, "lowest_plasma_frequency_eV": 5.82, "highest_plasma_frequency_eV": 6.07, "resistivity_times_mean_free_path_along_best_axis_1e-16_ohm_m2": 12.1, "resistivity_times_mean_free_path_along_worst_axis_1e-16_ohm_m2": 12.6}, "ground_state": {"method": "r²SCAN", "program": "dft", "energy_above_hull_meV_per_atom": 8, "magnetic_order": "none"}, "notes_on_the_results": {"notes": ["The plasma frequency is 5.82 eV in the ab plane and 6.07 along c, with a root mean square of 5.90. On their own k-mesh, these sums have 0.28 states per eV and atom at the Fermi level.", "The resistivity times λ is 12.6 × 10⁻¹⁶ Ω m² in the ab plane and 12.1 along c, with a harmonic mean of 12.4."]}, "run_times": {"this_property": ["r²SCAN single point with band energies (10 atoms, 392 k-points, bands at 70 k-points): 25 s on 4 vCPUs (AMD EPYC).", "r²SCAN single point with band energies, 6 runs (10 atoms, 392 k-points): from 11 s (bands at 162 k-points) to 30 s (bands at 900 k-points) on 16 vCPUs (AMD EPYC), summing to 1.9 min.", "BoltzTraP2, band interpolation and Boltzmann transport, 4 runs (10 atoms, 13 bands): from 10 s (70 irreducible k-points) to 17 s (900 irreducible k-points) on 4 vCPUs (AMD EPYC), summing to 51 s.", "Together these used 35 vCPU-minutes."]}}